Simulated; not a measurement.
{"formula": "FePd2Zn", "space_group": "P4/mmm", "property": "magnetic ground state among collinear orders", "method": {"name": "r²SCAN", "program": "dft", "known_error": "On metals of V to Ni other than oxides and halides in our tests, it told rightly whether a magnet has a net moment or is an antiferromagnet in 82 of 96, made strong magnets' net moments 14% too large on average, and gave moments to 13 of 22 that have no magnetic order. Its competing phases and elements may have used any of our builds. Put on one zero, their energies agreed within 0.13 meV per atom in nine of ten, but about one magnetic run in fifty ended in another state."}, "notes": ["The moments are spins alone, and a site's is that within a sphere whose radius is about 0.4 of its atom's shortest bond.", "Moments that are too large can reverse the polarisation's sign, as they do in iron.", "r²SCAN puts the magnetic metals Cr, Fe and Co too low in energy beside many of their compounds, so one that has been made can seem unstable, most of all where that element is among its competing phases.", "In our tests r²SCAN made most magnetic metals' net moments too large, a few by over half. A weak moment can be several times too large, and even a large one may not be real."], "caution": "Some of these results are doubtful; see the notes after them.", "values": {"magnetic_order": "ferromagnetic", "kind_of_order_is_decided_in_this_method": true, "net_moment_μB_per_formula_unit": 3.57, "magnetisation_T": 0.75, "site_moments_μB": {"Fe": 3.34, "Pd": 0.19}, "spin_polarisation_at_fermi_level_percent": -53, "list_of_orders": [{"order": "parallel spins", "energy_meV_per_magnetic_atom": 0}, {"order": "spins opposed in none of the Fe–Fe pairs at 2.80 Å, none at 3.96 Å and half at 7.07 Å", "energy_meV_per_magnetic_atom": 16.0}, {"order": "spins opposed in none of the Fe–Fe pairs at 2.80 Å, none at 3.96 Å and all at 7.07 Å", "energy_meV_per_magnetic_atom": 29}, {"order": "spins opposed in 1/4 of the Fe–Fe pairs at 2.80 Å, half at 3.96 Å and none at 7.07 Å", "energy_meV_per_magnetic_atom": 86}, {"order": "spins opposed in all of the Fe–Fe pairs at 2.80 Å, none at 3.96 Å and all at 7.07 Å", "energy_meV_per_magnetic_atom": 111}]}, "structure": {"cell": {"a": 2.797, "c": 7.076}, "sites": [["Fe", "1a", 0, 0, 0], ["Pd", "2h", 0.5, 0.5, 0.2528], ["Zn", "1b", 0, 0, 0.5]], "relaxed_in": "r²SCAN", "starting_structure": "a calculated one from the Alexandria database"}, "ground_state": {"method": "r²SCAN", "program": "dft", "energy_above_hull_meV_per_atom": 26}, "notes_on_the_results": {"notes": ["By their coarse meshes of k-points, the list's energies can be several meV off.", "The polarisation is averaged over about 0.1 eV, and is negative since it favours the minority spin.", "This is the lowest state found from 11 collinear starts. The list's distances and energies, per Fe, are from rougher runs with fewer k-points, on the structure relaxed from parallel spins. With the two compared states relaxed and with the full k-points, the best other state of short period (spins opposed in none of the pairs at 2.80 Å, none at 3.96 Å and all at 7.07 Å) lies 24 meV per Fe higher. An order that turns over less often, as with two layers up and two down, or unevenly, as with one spin in four, lies closer to parallel spins, at +8.5 meV per Fe with the full k-points, but isn't counted as the best other state. The list leaves out further states, from +120 up."]}}